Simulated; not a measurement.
{"series": "On the (10-14) face of a dichloride of the CdCl₂ type, a metal atom takes 1 I in exchange for the surface's halide", "what_changes": "the compound", "about": "These values are gathered from the members' own records, and the series may have further members that aren't given here. A pair of members is compared in the methods that have both. The methods disagree on it if two put it in opposite orders, each by more than any stated margin, and it's otherwise too close to tell if one is within that margin. Signs are counted likewise. A percentage is null where the mean size is within the margin. Agreement between methods doesn't show that they're right.", "quantities": [{"quantity": "the energy to take up the last ligand from its acid, in eV", "methods_and_checks": ["A model of a step in thermal atomic layer etching. Materials and reagents are varied systematically, so this pair needn't be a known or workable etch. Each value is the energy of its equation's right side less the left, so a large positive one is a very unfavourable step. What isn't in square brackets is a gas. Each gas is the one written molecule, though some would condense or form dimers, as those of Al and Ga do strongly. Plane-wave PAW DFT, with no zero-point terms. Learned potentials proposed the structures, r²SCAN+rVV10 converged them, and any other method is a single point on those. RPBE has no dispersion term, so can put a state that dispersion binds, as it does a large adsorbed molecule, far too high. This sort missed our check against the temperatures at which chlorosilanes and TiCl₄ begin to etch fluoride powders, which tests only an order. Over 17 cases, the energy of an atom's whole removal from one flat face in r²SCAN+rVV10 put 28 of 38 like pairs (74%) in the measured order, where the mark was 75% and chance gives 50%. Those cases rest on seven slabs, and no other ligand or sort of surface was tested. With two or more ligands on the atom, one search alone can miss a far lower form. "], "members": [{"member": "CoCl₂", "note": "[surface] + HI → [Co with 1 I] + HCl. HSE06-D3(BJ) is less sure here.", "r²SCAN+rVV10": -0.15, "HSE06-D3(BJ)": -0.23, "rev-vdW-DF2": -0.22, "RPBE": -0.09, "ωB97M-V": -0.11}, {"member": "FeCl₂", "note": "[surface] + HI → [Fe with 1 I] + HCl. HSE06-D3(BJ), RPBE and rev-vdW-DF2 are less sure here. Its own record lists a doubt.", "r²SCAN+rVV10": -0.06, "HSE06-D3(BJ)": -0.16, "rev-vdW-DF2": -0.15, "RPBE": 0.01}, {"member": "MgCl₂", "note": "[surface] + HI → [Mg with 1 I] + HCl.", "r²SCAN+rVV10": 0.13, "HSE06-D3(BJ)": -0.03, "rev-vdW-DF2": 0.16, "RPBE": 0.24, "ωB97M-V": 0.09}, {"member": "MnCl₂", "note": "[surface] + HI → [Mn with 1 I] + HCl.", "r²SCAN+rVV10": -0.08, "HSE06-D3(BJ)": -0.21, "rev-vdW-DF2": -0.08, "RPBE": 0.02, "ωB97M-V": -0.1}, {"member": "NiCl₂", "note": "[surface] + HI → [Ni with 1 I] + HCl.", "r²SCAN+rVV10": -0.16, "HSE06-D3(BJ)": -0.27, "rev-vdW-DF2": -0.26, "RPBE": -0.11, "ωB97M-V": -0.13}], "agreement": {"margin": 0.03, "all methods but RPBE": {"on_each_member's_sign": {"agree": 4, "disagree": 0, "too_close_to_tell": 1}, "on_each_pair's_order": {"agree": 6, "disagree": 1, "too_close_to_tell": 3}}, "all methods": {"on_each_member's_sign": {"agree": 2, "disagree": 0, "too_close_to_tell": 3}, "on_each_pair's_order": {"agree": 6, "disagree": 1, "too_close_to_tell": 3}}, "HSE06-D3(BJ) against r²SCAN+rVV10": {"on_each_member's_sign": {"agree": 4, "disagree": 0, "too_close_to_tell": 1}, "on_each_pair's_order": {"agree": 7, "disagree": 0, "too_close_to_tell": 3}, "mean_difference": -0.116, "mean_absolute_difference_as_percent_of_the_mean_size": 100.0, "mean_absolute_difference_in_changes_between_members_as_percent_of_their_mean_size": 28.4}, "rev-vdW-DF2 against r²SCAN+rVV10": {"on_each_member's_sign": {"agree": 5, "disagree": 0}, "on_each_pair's_order": {"agree": 8, "disagree": 0, "too_close_to_tell": 2}, "mean_difference": -0.046, "mean_absolute_difference_as_percent_of_the_mean_size": 50.0, "mean_absolute_difference_in_changes_between_members_as_percent_of_their_mean_size": 52.2}, "ωB97M-V against r²SCAN+rVV10": {"on_each_member's_sign": {"agree": 4, "disagree": 0}, "on_each_pair's_order": {"agree": 3, "disagree": 0, "too_close_to_tell": 3}, "mean_difference": 0.0025, "mean_absolute_difference_as_percent_of_the_mean_size": 25.0, "mean_absolute_difference_in_changes_between_members_as_percent_of_their_mean_size": 30.9}, "RPBE against r²SCAN+rVV10": {"on_each_member's_sign": {"agree": 3, "disagree": 0, "too_close_to_tell": 2}, "on_each_pair's_order": {"agree": 8, "disagree": 0, "too_close_to_tell": 2}, "mean_difference": 0.078, "mean_absolute_difference_as_percent_of_the_mean_size": 67.2, "mean_absolute_difference_in_changes_between_members_as_percent_of_their_mean_size": 23.9}}}, {"quantity": "the energy for the atom to leave with its ligands, in eV", "methods_and_checks": ["A model of a step in thermal atomic layer etching. Materials and reagents are varied systematically, so this pair needn't be a known or workable etch. Each value is the energy of its equation's right side less the left, so a large positive one is a very unfavourable step. What isn't in square brackets is a gas. Each gas is the one written molecule, though some would condense or form dimers, as those of Al and Ga do strongly. Plane-wave PAW DFT, with no zero-point terms. Learned potentials proposed the structures, r²SCAN+rVV10 converged them, and any other method is a single point on those. RPBE has no dispersion term, so can put a state that dispersion binds, as it does a large adsorbed molecule, far too high. This sort missed our check against the temperatures at which chlorosilanes and TiCl₄ begin to etch fluoride powders, which tests only an order. Over 17 cases, the energy of an atom's whole removal from one flat face in r²SCAN+rVV10 put 28 of 38 like pairs (74%) in the measured order, where the mark was 75% and chance gives 50%. Those cases rest on seven slabs, and no other ligand or sort of surface was tested. With two or more ligands on the atom, one search alone can miss a far lower form. "], "members": [{"member": "CoCl₂", "note": "[Co with 1 I] → [vacancy] + CoClI. HSE06-D3(BJ) is less sure here.", "r²SCAN+rVV10": 2.81, "HSE06-D3(BJ)": 3.06, "rev-vdW-DF2": 2.14, "RPBE": 0.75, "ωB97M-V": 3.06}, {"member": "FeCl₂", "note": "[Fe with 1 I] → [vacancy] + FeClI. HSE06-D3(BJ), RPBE and rev-vdW-DF2 are less sure here. Its own record lists a doubt.", "r²SCAN+rVV10": 2.38, "HSE06-D3(BJ)": 3.56, "rev-vdW-DF2": 1.57, "RPBE": 0.08}, {"member": "MgCl₂", "note": "[Mg with 1 I] → [vacancy] + MgClI.", "r²SCAN+rVV10": 3.19, "HSE06-D3(BJ)": 3.4, "rev-vdW-DF2": 2.87, "RPBE": 1.67, "ωB97M-V": 3.24}, {"member": "MnCl₂", "note": "[Mn with 1 I] → [vacancy] + MnClI.", "r²SCAN+rVV10": 2.78, "HSE06-D3(BJ)": 3.06, "rev-vdW-DF2": 2.31, "RPBE": 0.93, "ωB97M-V": 3.05}, {"member": "NiCl₂", "note": "[Ni with 1 I] → [vacancy] + NiClI.", "r²SCAN+rVV10": 3.34, "HSE06-D3(BJ)": 3.34, "rev-vdW-DF2": 2.74, "RPBE": 1.22, "ωB97M-V": 3.41}], "agreement": {"margin": 0.03, "all methods but RPBE": {"on_each_member's_sign": {"agree": 5, "disagree": 0}, "on_each_pair's_order": {"agree": 4, "disagree": 5, "too_close_to_tell": 1}}, "all methods": {"on_each_member's_sign": {"agree": 5, "disagree": 0}, "on_each_pair's_order": {"agree": 4, "disagree": 5, "too_close_to_tell": 1}}, "HSE06-D3(BJ) against r²SCAN+rVV10": {"on_each_member's_sign": {"agree": 5, "disagree": 0}, "on_each_pair's_order": {"agree": 4, "disagree": 5, "too_close_to_tell": 1}, "mean_difference": 0.384, "mean_absolute_difference_as_percent_of_the_mean_size": 13.2, "mean_absolute_difference_in_changes_between_members_as_percent_of_their_mean_size": 104.3}, "rev-vdW-DF2 against r²SCAN+rVV10": {"on_each_member's_sign": {"agree": 5, "disagree": 0}, "on_each_pair's_order": {"agree": 8, "disagree": 1, "too_close_to_tell": 1}, "mean_difference": -0.574, "mean_absolute_difference_as_percent_of_the_mean_size": 19.8, "mean_absolute_difference_in_changes_between_members_as_percent_of_their_mean_size": 50.6}, "ωB97M-V against r²SCAN+rVV10": {"on_each_member's_sign": {"agree": 4, "disagree": 0}, "on_each_pair's_order": {"agree": 5, "disagree": 0, "too_close_to_tell": 1}, "mean_difference": 0.16, "mean_absolute_difference_as_percent_of_the_mean_size": 5.3, "mean_absolute_difference_in_changes_between_members_as_percent_of_their_mean_size": 40.8}, "RPBE against r²SCAN+rVV10": {"on_each_member's_sign": {"agree": 5, "disagree": 0}, "on_each_pair's_order": {"agree": 8, "disagree": 1, "too_close_to_tell": 1}, "mean_difference": -1.97, "mean_absolute_difference_as_percent_of_the_mean_size": 67.9, "mean_absolute_difference_in_changes_between_members_as_percent_of_their_mean_size": 78.5}}}, {"quantity": "the energy of the whole removal from this site, in eV", "methods_and_checks": ["A model of a step in thermal atomic layer etching. Materials and reagents are varied systematically, so this pair needn't be a known or workable etch. Each value is the energy of its equation's right side less the left, so a large positive one is a very unfavourable step. What isn't in square brackets is a gas. Each gas is the one written molecule, though some would condense or form dimers, as those of Al and Ga do strongly. Plane-wave PAW DFT, with no zero-point terms. Learned potentials proposed the structures, r²SCAN+rVV10 converged them, and any other method is a single point on those. RPBE has no dispersion term, so can put a state that dispersion binds, as it does a large adsorbed molecule, far too high. This sort missed our check against the temperatures at which chlorosilanes and TiCl₄ begin to etch fluoride powders, which tests only an order. Over 17 cases, the energy of an atom's whole removal from one flat face in r²SCAN+rVV10 put 28 of 38 like pairs (74%) in the measured order, where the mark was 75% and chance gives 50%. Those cases rest on seven slabs, and no other ligand or sort of surface was tested. With two or more ligands on the atom, one search alone can miss a far lower form. "], "members": [{"member": "CoCl₂", "note": "[surface] + HI → [vacancy] + CoClI + HCl. HSE06-D3(BJ) is less sure here.", "r²SCAN+rVV10": 2.66, "HSE06-D3(BJ)": 2.83, "rev-vdW-DF2": 1.92, "RPBE": 0.67, "ωB97M-V": 2.95}, {"member": "FeCl₂", "note": "[surface] + HI → [vacancy] + FeClI + HCl. HSE06-D3(BJ), RPBE and rev-vdW-DF2 are less sure here. Its own record lists a doubt.", "r²SCAN+rVV10": 2.32, "HSE06-D3(BJ)": 3.39, "rev-vdW-DF2": 1.42, "RPBE": 0.08}, {"member": "MgCl₂", "note": "[surface] + HI → [vacancy] + MgClI + HCl.", "r²SCAN+rVV10": 3.31, "HSE06-D3(BJ)": 3.37, "rev-vdW-DF2": 3.02, "RPBE": 1.91, "ωB97M-V": 3.33}, {"member": "MnCl₂", "note": "[surface] + HI → [vacancy] + MnClI + HCl.", "r²SCAN+rVV10": 2.7, "HSE06-D3(BJ)": 2.85, "rev-vdW-DF2": 2.22, "RPBE": 0.96, "ωB97M-V": 2.95}, {"member": "NiCl₂", "note": "[surface] + HI → [vacancy] + NiClI + HCl.", "r²SCAN+rVV10": 3.18, "HSE06-D3(BJ)": 3.07, "rev-vdW-DF2": 2.48, "RPBE": 1.11, "ωB97M-V": 3.29}], "agreement": {"margin": 0.03, "all methods but RPBE": {"on_each_member's_sign": {"agree": 5, "disagree": 0}, "on_each_pair's_order": {"agree": 5, "disagree": 3, "too_close_to_tell": 2}}, "all methods": {"on_each_member's_sign": {"agree": 5, "disagree": 0}, "on_each_pair's_order": {"agree": 5, "disagree": 3, "too_close_to_tell": 2}}, "HSE06-D3(BJ) against r²SCAN+rVV10": {"on_each_member's_sign": {"agree": 5, "disagree": 0}, "on_each_pair's_order": {"agree": 5, "disagree": 3, "too_close_to_tell": 2}, "mean_difference": 0.268, "mean_absolute_difference_as_percent_of_the_mean_size": 11.0, "mean_absolute_difference_in_changes_between_members_as_percent_of_their_mean_size": 98.8}, "rev-vdW-DF2 against r²SCAN+rVV10": {"on_each_member's_sign": {"agree": 5, "disagree": 0}, "on_each_pair's_order": {"agree": 10, "disagree": 0}, "mean_difference": -0.622, "mean_absolute_difference_as_percent_of_the_mean_size": 21.9, "mean_absolute_difference_in_changes_between_members_as_percent_of_their_mean_size": 59.2}, "ωB97M-V against r²SCAN+rVV10": {"on_each_member's_sign": {"agree": 4, "disagree": 0}, "on_each_pair's_order": {"agree": 5, "disagree": 0, "too_close_to_tell": 1}, "mean_difference": 0.167, "mean_absolute_difference_as_percent_of_the_mean_size": 5.7, "mean_absolute_difference_in_changes_between_members_as_percent_of_their_mean_size": 39.1}, "RPBE against r²SCAN+rVV10": {"on_each_member's_sign": {"agree": 5, "disagree": 0}, "on_each_pair's_order": {"agree": 10, "disagree": 0}, "mean_difference": -1.89, "mean_absolute_difference_as_percent_of_the_mean_size": 66.6, "mean_absolute_difference_in_changes_between_members_as_percent_of_their_mean_size": 80.4}}}, {"quantity": "the energy of the whole removal from the bulk crystal, in eV", "methods_and_checks": ["A model of a step in thermal atomic layer etching. Materials and reagents are varied systematically, so this pair needn't be a known or workable etch. Each value is the energy of its equation's right side less the left, so a large positive one is a very unfavourable step. What isn't in square brackets is a gas. Each gas is the one written molecule, though some would condense or form dimers, as those of Al and Ga do strongly. Plane-wave PAW DFT, with no zero-point terms. Learned potentials proposed the structures, r²SCAN+rVV10 converged them, and any other method is a single point on those. RPBE has no dispersion term, so can put a state that dispersion binds, as it does a large adsorbed molecule, far too high. This sort missed our check against the temperatures at which chlorosilanes and TiCl₄ begin to etch fluoride powders, which tests only an order. Over 17 cases, the energy of an atom's whole removal from one flat face in r²SCAN+rVV10 put 28 of 38 like pairs (74%) in the measured order, where the mark was 75% and chance gives 50%. Those cases rest on seven slabs, and no other ligand or sort of surface was tested. With two or more ligands on the atom, one search alone can miss a far lower form. "], "members": [{"member": "CoCl₂", "note": "[Co's share of the crystal] + HI → CoClI + HCl.", "r²SCAN+rVV10": 2.12, "HSE06-D3(BJ)": 2.15, "rev-vdW-DF2": 1.69, "RPBE": 0.56, "ωB97M-V": 2.22}, {"member": "FeCl₂", "note": "[Fe's share of the crystal] + HI → FeClI + HCl. Its own record lists a doubt.", "r²SCAN+rVV10": 2.06, "HSE06-D3(BJ)": 2.1, "rev-vdW-DF2": 1.79, "RPBE": 0.57}, {"member": "MgCl₂", "note": "[Mg's share of the crystal] + HI → MgClI + HCl.", "r²SCAN+rVV10": 2.64, "HSE06-D3(BJ)": 2.67, "rev-vdW-DF2": 2.37, "RPBE": 1.46, "ωB97M-V": 2.64}, {"member": "MnCl₂", "note": "[Mn's share of the crystal] + HI → MnClI + HCl.", "r²SCAN+rVV10": 2.18, "HSE06-D3(BJ)": 2.25, "rev-vdW-DF2": 1.81, "RPBE": 0.75, "ωB97M-V": 2.33}, {"member": "NiCl₂", "note": "[Ni's share of the crystal] + HI → NiClI + HCl.", "r²SCAN+rVV10": 2.37, "HSE06-D3(BJ)": 2.33, "rev-vdW-DF2": 1.76, "RPBE": 0.61, "ωB97M-V": 2.44}], "agreement": {"margin": 0.03, "all methods but RPBE": {"on_each_member's_sign": {"agree": 5, "disagree": 0}, "on_each_pair's_order": {"agree": 6, "disagree": 2, "too_close_to_tell": 2}}, "all methods": {"on_each_member's_sign": {"agree": 5, "disagree": 0}, "on_each_pair's_order": {"agree": 6, "disagree": 2, "too_close_to_tell": 2}}, "HSE06-D3(BJ) against r²SCAN+rVV10": {"on_each_member's_sign": {"agree": 5, "disagree": 0}, "on_each_pair's_order": {"agree": 10, "disagree": 0}, "mean_difference": 0.026, "mean_absolute_difference_as_percent_of_the_mean_size": 1.8, "mean_absolute_difference_in_changes_between_members_as_percent_of_their_mean_size": 16.3}, "rev-vdW-DF2 against r²SCAN+rVV10": {"on_each_member's_sign": {"agree": 5, "disagree": 0}, "on_each_pair's_order": {"agree": 6, "disagree": 2, "too_close_to_tell": 2}, "mean_difference": -0.39, "mean_absolute_difference_as_percent_of_the_mean_size": 17.2, "mean_absolute_difference_in_changes_between_members_as_percent_of_their_mean_size": 59.6}, "ωB97M-V against r²SCAN+rVV10": {"on_each_member's_sign": {"agree": 4, "disagree": 0}, "on_each_pair's_order": {"agree": 6, "disagree": 0}, "mean_difference": 0.08, "mean_absolute_difference_as_percent_of_the_mean_size": 3.4, "mean_absolute_difference_in_changes_between_members_as_percent_of_their_mean_size": 27.4}, "RPBE against r²SCAN+rVV10": {"on_each_member's_sign": {"agree": 5, "disagree": 0}, "on_each_pair's_order": {"agree": 8, "disagree": 1, "too_close_to_tell": 1}, "mean_difference": -1.48, "mean_absolute_difference_as_percent_of_the_mean_size": 65.3, "mean_absolute_difference_in_changes_between_members_as_percent_of_their_mean_size": 91.5}}}]}